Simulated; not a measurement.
{"formula": "La2In8Al", "space_group": "P4/mmm", "property": "relaxed structure and formation energy", "method": {"name": "r²SCAN", "program": "dft", "known_error": "On alloys and other crystals with few anions or none in our tests, it missed measured formation enthalpies by 0.05 eV per atom and volumes by 1.5% on average. Its competing phases and elements may have used any of our builds. Put on one zero, their energies agreed within 0.13 meV per atom in nine of ten, but about one magnetic run in fifty ended in another state."}, "notes": ["A learned potential took the relaxation's first steps, and DFT finished it. No distortion of lower symmetry was looked for, except any that an order of spins or orbitals brings, so the crystal may be unstable against one.", "The hull is built from a list of measured and predicted phases of these elements, in the same method. Most of those were relaxed by a learned potential and then loosely by DFT, which in a few left the potential's cell as it was.", "The states at the Fermi level are averaged over about 0.1 eV.", "A label such as In1 counts that element's sites, in the structure's order.", "The formation energy is relative to double hcp La, tetragonal In and fcc Al.", "Our list of phases has no other structure of this formula, so none was compared."], "structure": {"cell": {"a": 4.878, "c": 12.287}, "sites": [["La", "2g", 0, 0, 0.307], ["In", "2e", 0, 0.5, 0.5], ["In", "2h", 0.5, 0.5, 0.3123], ["In", "4i", 0, 0.5, 0.1248], ["Al", "1a", 0, 0, 0]], "relaxed_in": "r²SCAN", "before_relaxation": {"source": "a calculated one from the Alexandria database", "space_group": "P4/mmm", "cell": {"a": 4.867, "c": 12.517}, "sites": [["La", "2g", 0, 0, 0.3091], ["In", "2e", 0, 0.5, 0.5], ["In", "2h", 0.5, 0.5, 0.3149], ["In", "4i", 0, 0.5, 0.1261], ["Al", "1a", 0, 0, 0]]}}, "values": {"formation_energy_eV_per_atom": -0.408, "energy_above_hull_meV_per_atom": 32, "cohesive_energy_eV_per_atom": 3.19, "band_gap_eV": 0.0, "states_at_fermi_level_per_eV_per_atom": 0.42, "unenhanced_sommerfeld_coefficient_mJ_per_K2_per_mol_of_atoms": 0.99, "density_g_per_cm3": 6.95, "volume_Å3_per_atom": 26.58, "magnetic_order": "none", "dimensions_of_bonding": 3, "is_polar": false, "nearest_neighbours_Å": {"In–Al": 2.88, "In–In": 3.07, "La–In": 3.31}, "neighbours": {"La": "12 In (4 at 3.31, 4 at 3.40 and 4 at 3.45 Å)", "In1": "8 In (4 at 3.36 and 4 at 3.45 Å) and 4 La at 3.40 Å [cuboctahedron]", "In2": "8 In (4 at 3.35 and 4 at 3.36 Å) and 4 La at 3.45 Å [cuboctahedron]", "In3": "2 Al at 2.88 Å, 7 In (1 at 3.07, 2 at 3.35 and 4 at 3.45 Å) and 2 La at 3.31 Å", "Al": "8 In at 2.88 Å [cube]"}, "shortest_distances_of_other_pairs_Å": {"La–Al": 3.77}, "lowest_mixture_of_other_formulas": [{"formula": "LaIn3", "space_group": "P6_3/mmc", "share_of_atoms": 0.485, "formation_energy_eV_per_atom": -0.598, "structure_is_by_analogy": true}, {"formula": "LaIn6", "space_group": "P4/nbm", "share_of_atoms": 0.424, "formation_energy_eV_per_atom": -0.353, "structure_is_by_analogy": true}, {"formula": "Al", "share_of_atoms": 0.091}], "energy_above_that_mixture_meV_per_atom": 32}, "notes_on_the_results": {"notes": ["No moments survive from a start with parallel spins."]}, "run_times": {"relaxation_and_ground_state": ["The learned potential PET-MAD, first guess at the structure, which DFT may not use (11 atoms): 10 s on 4 vCPUs (AMD EPYC).", "r²SCAN single point, 4 runs (11 atoms): from 9 s (100 k-points, light settings) to 18 s (294 k-points) on 4 vCPUs (AMD EPYC), summing to 58 s.", "r²SCAN relaxation (11 atoms, 128 k-points, 5 steps): 9 s on 16 vCPUs (AMD EPYC).", "r²SCAN single point with band energies (11 atoms, 144 k-points, bands at 102 k-points): 13 s on 16 vCPUs (AMD EPYC).", "Together these used 10 vCPU-minutes."]}}